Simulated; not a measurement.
{"formula": "CaAuIn2", "space_group": "Cmcm", "property": "orbital make-up of the electronic states", "method": {"name": "r²SCAN, with Löwdin's projections of the states", "program": "our DFT code", "known_error": "In our tests on 61 crystals, our DFT code and VASP agreed within 0.05 eV on a centre and 1 point on a share nine times in ten, but another choice of orbitals often changes a share by 10 to 60% of itself, and typically moves a centre by 0.1 eV, or by 0.3 for an early metal's d and 0.7 for a metal's p."}, "notes": ["Our DFT code projects the states on free atoms' orbitals, made orthogonal by Löwdin's method, and our own script averages over energy, so counts and shares are approximate.", "A shell's centre is the mean energy of the middle 80% of its filled states, over all its element's atoms, and its marks are the means around their 10% and 90% points. Its count includes its share of the bonds, so a formally empty shell has one too.", "Energies are from the Fermi level, and states are counted down to −12 eV, or −17 for In 5s and In 5p. A shell may have gaps between its marks, so its centre is a mean and needn't be a level. Weight in a distant band can pull a mark far out, and the centre too.", "Densities of states are of both spins, and are converged to about 5%, except beside narrow peaks and in dips. Those at the Fermi level are averaged over about 0.1 eV, so beside a steep edge they take in its tail.", "The rest of the states lies in shells that aren't named, such as most elements' outer s, or in no orbital, as between the atoms. Most metals' empty p shells aren't projected on, so their neighbours' counts and shares take in part of that weight.", "The empty d shell of Ca is projected on for the shares, and not for the counts.", "The d shell of Ca is wide enough to take in part of the neighbours' states, so its weight at the Fermi level can be too high.", "These states are calculated without spin–orbit coupling, which would split Au 5d and In 5p."], "values": {"filled_shells": {"Au 5d": {"electrons_per_atom": 9.6, "centre_eV": -5.14, "lower_mark_eV": -6.0, "upper_mark_eV": -4.2}, "In 5s": {"electrons_per_atom": 1.3, "centre_eV": -5.78, "lower_mark_eV": -8.5, "upper_mark_eV": -1.7}, "In 5p": {"electrons_per_atom": 2.5, "centre_eV": -2.9, "lower_mark_eV": -6.8, "upper_mark_eV": -0.6}}, "states_at_the_fermi_level_per_eV_per_atom": 0.27, "mean_states_per_eV_per_atom_in_ranges_from_the_fermi_level": {"−1.5 to 0 eV": 0.42, "−0.3 to 0 eV": 0.31, "0 to 0.3 eV": 0.28, "0 to 1.5 eV": 0.32}, "shares_at_the_fermi_level_percent": {"In 5p": 49, "Ca 3d": 27, "In 5s": 9, "Au 5d": 4, "the rest": 12}, "states_at_the_fermi_level_per_eV_per_atom_of_its_element": {"Ca 3d": 0.29, "Au 5d": 0.045, "In 5s": 0.046, "In 5p": 0.26}}, "structure": {"cell": {"a": 4.581, "b": 10.868, "c": 7.596}, "sites": [["Ca", "4c", 0, 0.0749, 0.25], ["Au", "4c", 0, 0.7891, 0.25], ["In", "8f", 0, 0.3646, 0.0507]], "relaxed_in": "r²SCAN", "starting_structure": "a measured one from the Crystallography Open Database"}, "ground_state": {"method": "r²SCAN", "program": "our DFT code", "energy_above_hull_meV_per_atom": 0, "magnetic_order": "none"}, "notes_on_the_results": {"notes": ["Within 1.5 eV of the Fermi level the density of states, per eV and atom and averaged over about 0.1 eV, is highest (0.54) at −1.25 eV. It stays above half of that from −1.88 to −0.03 eV. Within 1.5 eV of the Fermi level it is lowest (0.24) at +0.40 eV."]}, "run_times": {"this_property": ["Our DFT code, r²SCAN single point with density of states, 2 runs (8 atoms, 405 k-points, 2,304-point k-mesh for the density of states): 23 to 36 s each on 16 vCPUs.", "Of these, the runs added for the analysis of the shells used 9.6 vCPU-minutes.", "Of these, the runs added for the analysis of the Fermi level used 6.1 vCPU-minutes."]}}